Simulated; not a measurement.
{"formula": "TaNbAu4", "space_group": "Cmmm", "property": "optical response and colour of a metal", "method": {"name": "r²SCAN", "program": "dft", "known_error": "In our tests on 21 metals, its reflectance near 633 nm missed the measured one by 4 percentage points in the median, but by 19 to 28 in copper, TiN and AuAl₂, and in an earlier test by 38 in VN."}, "notes": ["The spectrum is that of independent particles, without local fields or spin–orbit coupling. The free electrons' damping isn't calculated, but taken as 0.1 eV. The transitions between bands are smeared by 0.1 eV, and their lifetimes, which would smooth peaks and dips, are left out.", "A reflectance is a flat surface's at normal incidence, and the colour is that of its mirror reflection in daylight. They and ε are means over polarisations. The film is free-standing and has that mean ε, and the sunlight is AM1.5G. The sphere is far smaller than the wavelength, and a value for a range is a mean over photon energy. The dip is the lowest clear local minimum from 390 to 750 nm, and its place is only rough.", "r²SCAN puts the filled d bands of Au too high, so any transitions from them begin too low, in a true metal by some tenths of an eV.", "The lowest plasmon is taken as the first energy at which ε₁ rises through zero with an ε₂ under 2, or under 5 if that zero is sharp. The strongest peak of energy loss can lie far higher. Over 8 eV ε₁ often grazes zero, so the plasmon can be many eV wide, and another zero could have counted. Its energy hasn't been tested against measurement."], "structure": {"cell": {"a": 4.138, "b": 12.237, "c": 4.133}, "sites": [["Ta", "2a", 0, 0, 0], ["Nb", "2c", 0.5, 0, 0.5], ["Au", "4i", 0, 0.3381, 0], ["Au", "4j", 0, 0.1621, 0.5]], "relaxed_in": "r²SCAN", "starting_structure": "a calculated one from the Alexandria database"}, "values": {"unscreened_plasma_energy_of_free_electrons_eV": 6.81, "least_unscreened_plasma_energy_over_polarisations_eV": 5.62, "polarisation_of_plasmon_and_onset": "along a", "lowest_plasmon_eV": 12.84, "interband_onset_eV": null, "reflectance_percent": {"450 nm": 50, "550 nm": 47, "633 nm": 64, "650 nm": 66}, "permittivity_at_633_nm": {"ε1": -8.3, "ε2": 10}, "dip_in_reflectance": {"wavelength_nm": 520, "reflectance_percent": 45}, "interband_ε2": {"0.5 eV": 65, "0.75 eV": 48, "1 eV": 28, "1.25 eV": 20, "1.5 eV": 16, "2 eV": 9.5, "3 eV": 10, "5 eV": 10}, "plasmonic_quality_−ε1/ε2_at_633_nm": 0.8, "colour_CIELAB": {"L*": 76, "a*": 11, "b*": 1, "C*": 11}, "sunlight_absorbed_by_an_opaque_piece_percent": 32, "daylight_through_a_10_nm_film_percent": 37, "width_of_hyperbolic_range_eV": 0.0, "absorption_of_a_small_sphere_in_water_um2_per_um3": {"400 to 700 nm": 22, "700 to 1350 nm": 3.9}, "mean_interband_ε2_from_800_to_2500_nm": 33}, "ground_state": {"method": "r²SCAN", "program": "dft", "energy_above_hull_meV_per_atom": 15, "magnetic_order": "none"}, "notes_on_the_results": {"notes": ["The free electrons' plasma energy is 6.81 eV (7.4 along a, 5.6 along b and 7.3 along c). The plasmon is given for light polarised along a, where the crystal conducts best. That polarisation's ε₁ first rises through zero at 3.64 eV, but with an ε₂ of 8.9 that is too damped to count as a plasmon. The lowest zero that is sharp, or has little loss, is the plasmon at 12.84 eV.", "Up to 8 eV, the mean ε₂ of the transitions between bands has local peaks of 13 at 2.7 eV and 14 at 4.6 eV. For light polarised along a, the ε₂ of the transitions between bands is already over 1 at 0.3 eV, the lowest energy that is looked at, so no onset is given. A clear window, in which it stays under 1 just above the plasmon, is looked for only where the plasmon lies under 5 eV.", "Between 0.5 and 5 eV, a small sphere of it in water absorbs with its most prominent peak at 3.28 eV, where its cross-section for each volume is 35 μm² per μm³ and ε is 0.85 + 6.0i for the polarisation that absorbs most. By 5 eV that cross-section has risen further, to 51. The sphere's plasmon needs ε₁ near −3.5 and a small ε₂.", "From 2.28 eV to 2.82 eV, ε₁ is negative for one polarisation and positive for another, and that is the widest of several such stretches. But to count as hyperbolic it has to be larger in size than ε₂ in both, and no such range is 0.05 eV wide. Within that stretch it comes nearest at 2.65 eV, where ε is −3.0 + 14i along a, 2.9 + 12i along b and −3.2 + 14i along c."]}, "run_times": {"this_property": ["r²SCAN single point with independent-particle optics (6 atoms, 576 k-points, 288-point k-mesh for the optics, 96 bands, k·p interpolation between the k-points): 64 s on 4 vCPUs (AMD EPYC)."]}}